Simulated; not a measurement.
{"formula": "Gd6FeBi2", "space_group": "P-62m", "property": "Mössbauer parameters", "of": {"nucleus": "155Gd"}, "method": {"name": "r²SCAN+rVV10", "program": "dft", "known_error": "In our tests its isomer shifts missed 17 measured ones by 0.02 mm/s on average, of a range of 0.7."}, "notes": ["The parameters are for atoms at rest. Velocities are for the γ ray of 86.5 keV. The coupling is eQVzz, for the ground level's tabulated quadrupole moment Q of +1270 mb (Stone, IAEA, INDC(NDS)-0833, 2021). A site's number counts its element's sites in the structure's order.", "The isomer shift is against a source in SmPd₃, from the density at the nucleus by a straight line that is fitted to the measured shifts of 17 sites. Thirteen of those sites are in closely related silicides, and none is in an oxide. In our tests on three metals, Vzz was 0.4 to 1.6 times the measured one.", "Spin–orbit coupling is left out, which can move the gradients at and beside Gd and Bi. In our tests it moved some heavy elements' by next to nothing, and Bi's in Bi₂Se₃ by over half.", "The gradients are those of the magnetic state, whose order, uneven filling of the orbitals or slight distortion can give a site a gradient or an asymmetry that the structure's symmetry forbids.", "The remaining notes are on the crystal's structure and ground state.", "r²SCAN+rVV10 can give a metal moments that are too large, or that the real one lacks, and can choose the wrong order."], "values": {"sites": {"Gd1": {"isomer_shift_mm_per_s": 0.41, "quadrupole_coupling_mm_per_s": -1.71, "Vzz_1e21_V_per_m2": -3.89, "asymmetry": 0.09, "Vzz_axis": "at right angles to c (towards a neighbouring Fe)"}, "Gd2": {"isomer_shift_mm_per_s": 0.24, "quadrupole_coupling_mm_per_s": -2.11, "Vzz_1e21_V_per_m2": -4.78, "asymmetry": 0.33, "Vzz_axis": "along c"}}, "mean_isomer_shift_mm_per_s": 0.33}, "structure": {"cell": {"a": 8.365, "c": 4.242}, "sites": [["Gd", "3f", 0.4112, 0, 0], ["Gd", "3g", 0.7647, 0, 0.5], ["Fe", "1a", 0, 0, 0], ["Bi", "2d", "1/3", "2/3", 0.5]], "relaxed_in": "r²SCAN+rVV10", "starting_structure": "a measured one from the Crystallography Open Database"}, "ground_state": {"method": "r²SCAN+rVV10", "program": "dft", "energy_above_hull_meV_per_atom": 0, "magnetic_order": "ferrimagnetic"}, "notes_on_the_results": {"notes": ["No hyperfine field is given, since in our tests at Eu and Gd its contact part was 3 to 8 times the whole measured field."]}, "run_times": {"this_property": ["r²SCAN+rVV10 single point with electric field gradients, 2 runs (9 atoms, spin-polarised): 98 s (960 k-points) and 2.5 min (1,900 k-points) on 16 vCPUs (AMD EPYC)."]}}